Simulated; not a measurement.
{"formula": "La8AsP3Te4", "space_group": "R-3m", "property": "electric field gradients and quadrupole couplings", "method": {"name": "r²SCAN+rVV10", "program": "dft", "known_error": "In our tests on 74 crystals, 83 quadrupole couplings of various elements lay typically 10% from the measured ones, and within 25% four times in five, though small ones can be far off."}, "notes": ["The gradients are for atoms at rest. Vzz is the tensor's principal value of largest size. A coupling is the size of eQVzz/h, for the isotope's tabulated quadrupole moment Q (Stone, IAEA, INDC(NDS)-0833, 2021). A site's number counts its element's sites in the structure's order.", "Spin–orbit coupling is left out, which can move the gradients at and beside Te. In our tests it moved some heavy elements' by next to nothing, and Bi's in Bi₂Se₃ by over half."], "caution": "Some of these results are doubtful; see the notes after them.", "structure": {"cell": {"a": 8.748, "c": 22.27}, "sites": [["La", "6c", 0, 0, 0.261], ["La", "18h", 0.1647, 0.8353, 0.5936], ["As", "3a", 0, 0, 0], ["P", "9e", 0.5, 0, 0], ["Te", "3b", 0, 0, 0.5], ["Te", "9d", 0.5, 0, 0.5]], "relaxed_in": "r²SCAN+rVV10", "starting_structure": "a calculated one from the Alexandria database"}, "values": {"sites": {"La1": {"Vzz_1e21_V_per_m2": 0.21, "asymmetry": 0.0, "isotope": "139La", "quadrupole_coupling_size_MHz": 1.05, "highest_NQR_line_MHz": 0.225}, "La2": {"Vzz_1e21_V_per_m2": 0.4, "asymmetry": 0.39, "isotope": "139La", "quadrupole_coupling_size_MHz": 2.0, "highest_NQR_line_MHz": 0.422}, "As": {"Vzz_1e21_V_per_m2": 1.04, "asymmetry": 0.0, "Vzz_axis": "along c", "isotope": "75As", "quadrupole_coupling_size_MHz": 7.81, "highest_NQR_line_MHz": 3.91}, "P": {"Vzz_1e21_V_per_m2": 0.4, "asymmetry": 0.07}, "Te1": {"Vzz_1e21_V_per_m2": 1.31, "asymmetry": 0.0}, "Te2": {"Vzz_1e21_V_per_m2": 1.28, "asymmetry": 0.56}}}, "ground_state": {"method": "r²SCAN+rVV10", "program": "dft", "energy_above_hull_meV_per_atom": 1, "magnetic_order": "none"}, "notes_on_the_results": {"notes": ["By Löwdin's projections, As's p orbital along the axis of Vzz holds 1.32 electrons, and the two across it 1.31 each on average. These counts move charge from anions to cations, so they compare only between sites with like neighbours, and to about 0.03 electron. In our tests an imbalance of under 0.2 electron followed the gradient poorly.", "At La1, La2, P, Te1 and Te2, a coarser mesh of k-points may change the gradient by up to a quarter, or by 0.04 × 10²¹ V/m² where it is small."]}, "run_times": {"this_property": ["r²SCAN+rVV10 single point with electric field gradients, 2 runs (16 atoms): 20 s (6×6×6 k-mesh) and 22 s (432 k-points) on 16 vCPUs (AMD EPYC).", "r²SCAN+rVV10 single point (16 atoms, 448 k-points): 35 s on 16 vCPUs (AMD EPYC).", "Together these used 21 vCPU-minutes."]}}